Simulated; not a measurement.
{"series": "CH3C(CH2)NCCH3*, on the clean faces of conductors", "what_changes": "the face", "about": "These values are gathered from the members' own records, and the series may have further members that aren't given here. A pair of members is compared in the methods that have both. The methods disagree on it if two put it in opposite orders, each by more than any stated margin, and it's otherwise too close to tell if one is within that margin. Signs are counted likewise. A percentage is null where the mean size is within the margin. Agreement between methods doesn't show that they're right.", "quantities": [{"quantity": "the energy of 5 CH4(g) + NH3(g) → CH3C(CH2)NCCH3* + 7.5 H2(g), in eV", "methods_and_checks": ["Plane-wave PAW DFT. rev-vdW-DF2 made the structures and vibrations, from starts that learned potentials proposed, and r²SCAN+rVV10, optB88-vdW and RPBE are single points on those structures. optB88-vdW is close kin to rev-vdW-DF2, so their agreement shows little, and RPBE has no dispersion, so it binds large fragments too weakly. A star marks what is adsorbed. Each fragment is alone in its cell on a clean face, where a film that grows is crowded and rough. Energies are electronic, with no zero-point energy unless they say so. Against 9 binding energies of H, O and small molecules on Ru, Rh and Ir, derived from measurements, the mean absolute error was 0.33 eV (29% of the mean size) in rev-vdW-DF2, 0.49 (43%) in r²SCAN+rVV10, 0.33 (29%) in optB88-vdW and 0.29 (25%) in RPBE. In rev-vdW-DF2, all of them were too strong. RPBE's error is mostly that of NH₃ and two alkanes, which it binds too weakly or not at all. In rev-vdW-DF2, 7 differences between them of over 0.2 eV (0.61 on average) were 25% off, and 100% had the right sign. So rev-vdW-DF2 missed our pass mark (0.2 eV and 25%, with differences under 50% off and 85% right in sign). Trends between faces are barely tested. No measured case had a halogen, a precursor or a large ligand, or was on Mo or a compound."], "members": [{"member": "CoSi₂(110)", "note": "It moves distant atoms of the slab by up to 0.46 Å, so its energy may include a change of the face itself.", "rev-vdW-DF2": 4.11, "r²SCAN+rVV10": 4.64, "optB88-vdW": 3.99, "RPBE": 6.19}, {"member": "CoSi₂(111)", "rev-vdW-DF2": 4.7, "r²SCAN+rVV10": 5.2, "optB88-vdW": 4.63, "RPBE": 6.41}, {"member": "θ-CuAl₂(001)", "rev-vdW-DF2": 3.96, "r²SCAN+rVV10": 4.56, "optB88-vdW": 3.77, "RPBE": 5.76}, {"member": "θ-CuAl₂(101)", "rev-vdW-DF2": 4.87, "r²SCAN+rVV10": 5.34, "optB88-vdW": 4.76, "RPBE": 6.79}], "agreement": {"margin": 0.05, "all methods but RPBE": {"on_each_member's_sign": {"agree": 4, "disagree": 0}, "on_each_pair's_order": {"agree": 6, "disagree": 0}}, "all methods": {"on_each_member's_sign": {"agree": 4, "disagree": 0}, "on_each_pair's_order": {"agree": 6, "disagree": 0}}, "r²SCAN+rVV10 against rev-vdW-DF2": {"on_each_member's_sign": {"agree": 4, "disagree": 0}, "on_each_pair's_order": {"agree": 6, "disagree": 0}, "mean_difference": 0.525, "mean_absolute_difference_as_percent_of_the_mean_size": 11.9, "mean_absolute_difference_in_changes_between_members_as_percent_of_their_mean_size": 12.7}, "optB88-vdW against rev-vdW-DF2": {"on_each_member's_sign": {"agree": 4, "disagree": 0}, "on_each_pair's_order": {"agree": 6, "disagree": 0}, "mean_difference": -0.123, "mean_absolute_difference_as_percent_of_the_mean_size": 2.8, "mean_absolute_difference_in_changes_between_members_as_percent_of_their_mean_size": 11.1}, "RPBE against rev-vdW-DF2": {"on_each_member's_sign": {"agree": 4, "disagree": 0}, "on_each_pair's_order": {"agree": 6, "disagree": 0}, "mean_difference": 1.88, "mean_absolute_difference_as_percent_of_the_mean_size": 42.6, "mean_absolute_difference_in_changes_between_members_as_percent_of_their_mean_size": 37.0}}}]}